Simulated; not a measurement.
{"formula": "ScPt2Zn", "space_group": "I4/mmm", "property": "orbital make-up of the electronic states", "method": {"name": "r²SCAN, with Löwdin's projections of the states", "program": "our DFT code", "known_error": "In our tests on 61 crystals, our DFT code and VASP agreed within 0.05 eV on a centre and 1 point on a share nine times in ten, but another choice of orbitals often changes a share by 10 to 60% of itself, and typically moves a centre by 0.1 eV, or by 0.3 for an early metal's d and 0.7 for a metal's p."}, "notes": ["Our DFT code projects the states on free atoms' orbitals, made orthogonal by Löwdin's method, and our own script averages over energy, so counts and shares are approximate.", "A shell's centre is the mean energy of the middle 80% of its filled states, over all its element's atoms, and its marks are the means around their 10% and 90% points. Its count includes its share of the bonds, so a formally empty shell has one too.", "In our tests against measurement (in arXiv:1505.05245 and arXiv:2007.11150), r²SCAN put the d states of Zn and Cd 1.6 to 3.2 eV too high.", "Energies are from the Fermi level, and states are counted down to −12 eV, or −17 for Sc 3d and Zn 3d. A shell may have gaps between its marks, so its centre is a mean and needn't be a level. Weight in a distant band can pull a mark far out, and the centre too.", "Densities of states are of both spins, and are converged to about 5%, except beside narrow peaks and in dips. Those at the Fermi level are averaged over about 0.1 eV, so beside a steep edge they take in its tail.", "The d shell of Sc is wide enough to take in part of the neighbours' states, so its weight in the filled states and at the Fermi level can be too high.", "These states are calculated without spin–orbit coupling, which would split Pt 5d."], "caution": "Some of these results are doubtful; see the notes after them.", "values": {"filled_shells": {"Sc 3d": {"electrons_per_atom": 2.0, "centre_eV": -3.14, "lower_mark_eV": -6.3, "upper_mark_eV": -0.5}, "Pt 5d": {"electrons_per_atom": 9.1, "centre_eV": -3.75, "lower_mark_eV": -5.6, "upper_mark_eV": -2.2}, "Zn 3d": {"electrons_per_atom": 10.0, "centre_eV": -7.6, "lower_mark_eV": -7.8, "upper_mark_eV": -6.9}}, "states_at_the_fermi_level_per_eV_per_atom": 0.27, "mean_states_per_eV_per_atom_in_ranges_from_the_fermi_level": {"−1.5 to 0 eV": 0.31, "−0.3 to 0 eV": 0.26, "0 to 0.3 eV": 0.3, "0 to 1.5 eV": 0.49}, "shares_at_the_fermi_level_percent": {"Sc 3d": 43, "Pt 5d": 16, "Zn 3d": 1, "the rest": 41}, "states_at_the_fermi_level_per_eV_per_atom_of_its_element": {"Sc 3d": 0.46, "Pt 5d": 0.084, "Zn 3d": 0.007}}, "structure": {"cell": {"a": 4.102, "c": 7.431}, "sites": [["Sc", "2a", 0, 0, 0], ["Pt", "4d", 0, 0.5, 0.25], ["Zn", "2b", 0, 0, 0.5]], "relaxed_in": "r²SCAN", "starting_structure": "a calculated one from the Open Quantum Materials Database"}, "ground_state": {"method": "r²SCAN", "program": "our DFT code", "energy_above_hull_meV_per_atom": 0, "magnetic_order": "none"}, "notes_on_the_results": {"notes": ["Within 1.5 eV of the Fermi level the density of states, per eV and atom and averaged over about 0.1 eV, is highest (0.72) at +1.30 eV. Within 1.5 eV of the Fermi level it is lowest (0.24) at +0.70 eV.", "The rest of the states lies in shells that aren't named, such as most elements' outer s, or in no orbital, as between the atoms. At the Fermi level it is so large that the named shells are a poor description. Most metals' empty p shells aren't projected on, so their neighbours' counts and shares take in part of that weight."]}, "run_times": {"this_property": ["Our DFT code, r²SCAN single point with density of states (4 atoms, 10×10×10 k-mesh, 18×18×18 k-mesh for the density of states): 24 s on 4 vCPUs (AMD EPYC)."]}}